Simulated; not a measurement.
{"case": "Sn in place of Ge or Si at the interface of SiO₂ on Si₀.₅Ge₀.₅(001)", "method": "The results below are calculated by density functional theory, and not measured. Each follows the name of its functional. The learned potential PET-MAD relaxed 347 starting structures. From its lowest, r²SCAN in our DFT code (PAW, 500 eV, Gaussian smearing of 0.1 eV) relaxed 19 to 0.02 eV/Å on a shifted 3×3 k-mesh, and gave the listed sites' values on 5×5. The slab has a dipole correction. Its two ends are held, at the distance that PET-MAD's relaxation or else the clean cell gave, unless r²SCAN's stress across it was over 0.3 GPa and so reset that. HSE06, also in our DFT code, ran on the whole cell at r²SCAN's structures. Its value is its difference from r²SCAN on 3×3, added to r²SCAN's. Taking that on 2×2 instead moves the energies and shifts that are given by up to 0.01 eV. For the lower density, only each region's lowest site, and any undistorted rival of a distorted one, were relaxed again by r²SCAN in a wider cell, with spin where they had it and values on 3×3. The meshes leave a change of under about 0.03 eV between the densities unresolved. A site has spin only where a moment is given. Nothing has spin–orbit coupling.", "check_against_measurements": "This method failed its check against measurements: at Si/SiO₂, r²SCAN missed six segregation energies from silicon's interior by 0.46 eV (root mean square), binding all five donors and acceptors 0.4 to 0.5 eV too weakly, and HSE06 did no better. Four energies that involve the oxide's interior put the dopant 2.5 to 4.6 eV too high there, and five potential steps missed measured changes in the band offset, mostly at unknown densities of dopant, by 1.06 eV, against 0.64 eV for guessing no change. No measurement tested the offsets themselves, which site is lowest, or any interface but SiO₂ on Si and on SiC.", "numerical_checks": "In 13 cases at insulators, r²SCAN single points in VASP came within 0.06 eV of our DFT code's for one segregation energy each and any shift, and a finer k-mesh moved those by up to 0.03 eV. A longer search found one lower site for that energy, of N by 0.18 eV, and a form of Se in Si that only a dense sheet can take.", "limits": "This is one ordered interface at 0 K, with one dopant atom in each cell. It has no steps, dislocations, vacancies, clusters or second phases, which can dominate a real sample, and nothing tests whether so much of the dopant would dissolve.", "interface": "Calculated figures here are r²SCAN's, unless another method is named. The slab has 30 Å of Si₀.₅Ge₀.₅(001), at r²SCAN's lattice constant (a = 5.549 Å), under 16 Å of SiO₂. The Si₀.₅Ge₀.₅ is an ordered stand-in for the random alloy, in which every atom has two Ge and two Si neighbours. Its top plane was made of pure Si, so that no Ge bonds to O. The oxide is one small network of SiO₄ tetrahedra, of about 2.2 g/cm³ on average, which stands in for the glass but repeats with the cell. The middle of its widest cage is about 3.0 Å from the nearest atom. No bond dangles, and hydrogen closes both outer faces. The cell has four Si atoms that bond both to O and to the semiconductor, with which they are counted. They lie in one plane, and each has two O neighbours. Two O atoms each bridge two of them. It is from 144 networks that were annealed by switching bonds under a model of springs. Of the denser ones, the learned potential PET-MAD picked and annealed four of low energy, and r²SCAN's energies chose among those. A real interface has many local structures, and this is only one. It was relaxed in r²SCAN with its top free, and its outer atoms at both ends are held from then on. Two dozen coolings of 3 ps with PET-MAD, which began at 700 to 1900 K, all returned to it.", "definitions": "The segregation energy is that of the cell with Sn on the lowest site found at the interface, less that with it on the lowest found in one side's interior, both in place of Ge or Si. It is negative where the dopant prefers the interface, which reaches from about 3.9 Å under the boundary to 3.4 Å over it. The boundary is the height at which Si₀.₅Ge₀.₅, below, meets SiO₂. The energies in sites count from that lowest site at the interface. Every cell is neutral and has one dopant, so in an interior too the dopants form a sheet. Its carriers can pass to the other side, 1 to 2 nm away, so that reference isn't a bulk crystal's at a set Fermi level. The shift, or potential step, is the rise that the dopant gives to the bands of SiO₂ against those of Si₀.₅Ge₀.₅, from the electrostatic potential at each side's deep atoms. Sn was also tried in place of O or as an interstitial, with DFT only where the potential put that near the lowest. Sites that replace different atoms are compared at the chemical potentials that the crystals Si, Ge and SiO₂ set, which is the oxygen-poor limit, with silica or germania in the quartz form.", "dopant_density_in_1e14_per_cm2": 1.62, "segregation_energy_eV": {"from the interior of Si₀.₅Ge₀.₅": {"r2SCAN": -0.13, "HSE06": -0.12}, "from the interior of SiO₂": {"r2SCAN": null, "HSE06": null}}, "potential_step_eV": {"r2SCAN": -0.01, "HSE06": -0.01}, "lowest_site_at_the_interface": {"relaxed_in": "r2SCAN", "place": "the third atomic layer of Si₀.₅Ge₀.₅", "sort": "in place of Ge", "height_over_the_boundary_A": -3.1, "neighbours": "2 Si at 2.55 Å and 2 Ge at 2.57 to 2.59 Å", "replaces_atom": 9}, "partition_energy_eV": {"inside SiO₂ less inside Si₀.₅Ge₀.₅": {"r2SCAN": null, "HSE06": null}}, "at_a_lower_density_in_r2SCAN": {"dopant_density_in_1e14_per_cm2": 0.81, "segregation_energy_eV": {"from the interior of Si₀.₅Ge₀.₅": -0.1, "from the interior of SiO₂": null}, "potential_step_eV": 0.01, "neighbours_at_the_interface": "2 Si at 2.55 to 2.56 Å and 2 Ge at 2.57 to 2.59 Å"}, "sites": [{"relaxed_in": "r2SCAN", "place": "the interior of Si₀.₅Ge₀.₅", "sort": "in place of Ge", "height_over_the_boundary_A": -14.3, "neighbours": "2 Si at 2.54 Å and 2 Ge at 2.56 Å", "replaces_atom": 41, "counts_as_the_interface": false, "energy_eV": {"r2SCAN": 0.15}}, {"relaxed_in": "r2SCAN", "place": "the interior of Si₀.₅Ge₀.₅", "sort": "in place of Si", "height_over_the_boundary_A": -14.3, "neighbours": "2 Si at 2.54 Å and 2 Ge at 2.57 Å", "replaces_atom": 44, "counts_as_the_interface": false, "energy_eV": {"r2SCAN": 0.13, "HSE06": 0.12}}, {"relaxed_in": "r2SCAN", "place": "the sixth atomic layer of Si₀.₅Ge₀.₅", "sort": "in place of Si", "height_over_the_boundary_A": -7.4, "neighbours": "2 Si at 2.54 Å and 2 Ge at 2.57 Å", "replaces_atom": 21, "counts_as_the_interface": false, "energy_eV": {"r2SCAN": 0.12}}, {"relaxed_in": "r2SCAN", "place": "the third atomic layer of Si₀.₅Ge₀.₅", "sort": "in place of Ge", "height_over_the_boundary_A": -3.2, "neighbours": "2 Si at 2.53 to 2.56 Å and 2 Ge at 2.56 to 2.58 Å", "replaces_atom": 11, "counts_as_the_interface": true, "energy_eV": {"r2SCAN": 0.12}, "potential_step_eV": {"r2SCAN": 0.01}}, {"relaxed_in": "r2SCAN", "place": "the third atomic layer of Si₀.₅Ge₀.₅", "sort": "in place of Si", "height_over_the_boundary_A": -3.1, "neighbours": "2 Si at 2.55 Å and 2 Ge at 2.57 to 2.59 Å", "replaces_atom": 12, "counts_as_the_interface": true, "energy_eV": {"r2SCAN": 0.0, "HSE06": -0.01}, "potential_step_eV": {"r2SCAN": 0.0, "HSE06": 0.0}}, {"relaxed_in": "r2SCAN", "place": "the third atomic layer of Si₀.₅Ge₀.₅", "sort": "in place of Ge", "height_over_the_boundary_A": -3.1, "neighbours": "2 Si at 2.55 Å and 2 Ge at 2.57 to 2.59 Å", "replaces_atom": 9, "counts_as_the_interface": true, "energy_eV": {"r2SCAN": 0.0, "HSE06": 0.0}, "potential_step_eV": {"r2SCAN": -0.01, "HSE06": -0.01}}, {"relaxed_in": "r2SCAN", "place": "the second atomic layer of Si₀.₅Ge₀.₅", "sort": "in place of Si", "height_over_the_boundary_A": -1.7, "neighbours": "3 Si at 2.53 to 2.55 Å and 1 Ge at 2.61 Å", "replaces_atom": 8, "counts_as_the_interface": true, "energy_eV": {"r2SCAN": 0.18}, "potential_step_eV": {"r2SCAN": -0.06}}, {"relaxed_in": "r2SCAN", "place": "the first atomic layer of Si₀.₅Ge₀.₅", "sort": "in place of Si", "height_over_the_boundary_A": -0.4, "neighbours": "2 O at 1.98 to 2.00 Å, 1 Ge at 2.55 Å and 1 Si at 2.58 Å", "replaces_atom": 3, "largest_move_of_another_atom_A": 0.6, "counts_as_the_interface": true, "energy_eV": {"r2SCAN": 1.56}, "potential_step_eV": {"r2SCAN": 0.37}}, {"relaxed_in": "r2SCAN", "place": "the interior of SiO₂", "sort": "in place of O", "height_over_the_boundary_A": 7.9, "neighbours": "2 Si at 2.59 Å", "replaces_atom": 124, "moved_off_that_site_A": 1.2, "counts_as_the_interface": false, "energy_eV": {"r2SCAN": 2.63}}, {"relaxed_in": "r2SCAN", "place": "the interior of SiO₂", "sort": "in place of Si", "height_over_the_boundary_A": 8.0, "neighbours": "4 O at 1.92 to 1.94 Å", "replaces_atom": 108, "largest_move_of_another_atom_A": 0.7, "counts_as_the_interface": false, "energy_eV": {"r2SCAN": 4.59}}, {"relaxed_in": "r2SCAN", "place": "the interior of SiO₂", "sort": "in place of Si", "height_over_the_boundary_A": 9.0, "neighbours": "4 O at 1.92 to 1.95 Å", "replaces_atom": 102, "counts_as_the_interface": false, "energy_eV": {"r2SCAN": 4.55, "HSE06": 4.57}, "raises_the_upper_ends_levels_against_the_lowers_by_eV": {"r2SCAN": 0.12}}], "change_in_an_electrons_potential_energy": {"about": "In r²SCAN, with the dopant on that lowest site: the median over the other atoms in slices of 4 Å, against the deep atoms of Si₀.₅Ge₀.₅.", "height_over_the_boundary_A": [-29, -25, -22, -18, -14, -10, -6, -2, 2, 6, 10, 14], "eV": [0.0, 0.0, 0.0, 0.0, 0.0, 0.0, -0.01, 0.0, -0.01, -0.01, -0.01, -0.01]}, "why_null": ["For r²SCAN's segregation energy from SiO₂, HSE06's segregation energy from SiO₂, r²SCAN's partition energy, HSE06's partition energy and the lower density's energy from SiO₂: such values for the interior of SiO₂ missed measurements by 2.5 eV or more, so the calculated energies in the oxide are given only in sites."], "structures": {"about": "Cartesian positions in Å, both relaxed in r²SCAN. The doped one has the lowest site at the interface, and began from PET-MAD's relaxed structure. Atoms count from 1.", "cell": [[7.8476, 0.0, 0.0], [0.0, 7.8476, 0.0], [0.0, 0.0, 60.2923]], "boundary_z": 37.01, "held_atoms": [81, 82, 83, 84, 85, 86, 87, 88, 89, 90, 91, 92, 93, 94, 95, 96, 100, 104, 105, 116, 118, 119, 120, 121, 128, 129, 136, 147, 151, 164], "clean": ["Si 3.935 1.485 36.465", "Si 3.934 6.178 36.492", "Si 0.022 1.631 36.516", "Si 7.799 6.354 36.513", "Si 5.907 1.876 35.210", "Ge 5.880 5.977 35.155", "Ge 1.969 1.931 35.192", "Si 1.937 5.871 35.258", "Ge 5.925 3.896 33.881", "Si 5.856 0.029 33.719", "Ge 1.991 7.792 33.775", "Si 1.926 3.933 33.876", "Ge 3.903 3.900 32.489", "Si 3.929 0.024 32.372", "Ge 7.838 7.802 32.385", "Si 0.021 3.930 32.461", "Si 3.930 1.968 31.041", "Ge 3.905 5.878 31.046", "Ge 7.832 1.985 31.045", "Si 0.022 5.831 31.035", "Si 5.863 1.946 29.663", "Ge 5.907 5.883 29.653", "Ge 1.979 1.999 29.646", "Si 1.946 5.841 29.654", "Ge 5.908 3.891 28.256", "Si 5.863 0.013 28.283", "Ge 1.985 7.820 28.283", "Si 1.940 3.941 28.245", "Ge 3.904 3.894 26.869", "Si 3.944 0.013 26.889", "Ge 7.826 7.821 26.893", "Si 0.017 3.939 26.867", "Si 3.944 1.930 25.491", "Ge 3.903 5.905 25.492", "Ge 7.826 1.972 25.492", "Si 0.017 5.866 25.491", "Si 5.866 1.933 24.104", "Ge 5.906 5.907 24.102", "Ge 1.983 1.974 24.104", "Si 1.941 5.864 24.106", "Ge 5.907 3.897 22.720", "Si 5.865 0.016 22.711", "Ge 1.983 7.820 22.713", "Si 1.941 3.939 22.720", "Ge 3.901 3.898 21.332", "Si 3.943 0.016 21.325", "Ge 7.826 7.822 21.326", "Si 0.019 3.939 21.331", "Si 3.942 1.939 19.941", "Ge 3.902 5.902 19.941", "Ge 7.826 1.980 19.941", "Si 0.019 5.861 19.941", "Si 5.865 1.939 18.554", "Ge 5.906 5.903 18.552", "Ge 1.982 1.981 18.552", "Si 1.941 5.862 18.554", "Ge 5.907 3.898 17.164", "Si 5.864 0.017 17.167", "Ge 1.983 7.822 17.166", "Si 1.940 3.941 17.165", "Ge 3.901 3.900 15.779", "Si 3.943 0.017 15.777", "Ge 7.824 7.824 15.780", "Si 0.019 3.941 15.776", "Si 3.941 1.941 14.391", "Ge 3.903 5.904 14.390", "Ge 7.827 1.979 14.390", "Si 0.017 5.865 14.391", "Si 5.864 1.942 13.008", "Ge 5.907 5.904 12.999", "Ge 1.983 1.980 12.999", "Si 1.940 5.866 13.008", "Ge 5.915 3.896 11.613", "Si 5.855 0.023 11.621", "Ge 1.991 7.820 11.613", "Si 1.932 3.947 11.621", "Ge 3.897 3.902 10.248", "Si 3.947 0.019 10.216", "Ge 7.821 7.825 10.248", "Si 0.023 3.943 10.216", "Si 3.924 1.962 8.850", "Ge 3.924 5.886 8.850", "Ge 0.000 1.962 8.850", "Si 0.000 5.886 8.850", "Si 5.886 1.962 7.463", "Ge 5.886 5.886 7.463", "Ge 1.962 1.962 7.463", "Si 1.962 5.886 7.463", "H 5.886 0.808 6.528", "H 5.886 3.116 6.528", "H 5.886 4.697 6.500", "H 5.886 7.075 6.500", "H 1.962 3.151 6.500", "H 1.962 0.773 6.500", "H 1.962 7.040 6.528", "H 1.962 4.732 6.528", "Si 3.317 4.917 39.231", "Si 2.543 6.625 47.849", "Si 4.702 6.402 43.521", "Si 1.276 5.886 52.466", "Si 2.407 2.810 44.075", "Si 6.101 1.882 45.882", "Si 5.127 5.834 49.516", "Si 1.563 0.877 51.573", "Si 4.183 4.765 52.261", "Si 7.362 7.456 44.523", "Si 4.293 2.177 39.441", "Si 2.154 5.763 45.045", "Si 3.389 7.517 41.107", "Si 3.296 1.524 46.653", "Si 0.172 6.763 49.862", "Si 5.273 3.320 43.318", "Si 0.854 0.900 42.207", "Si 5.178 2.858 48.457", "Si 0.302 4.100 38.575", "Si 4.535 1.782 51.199", "Si 6.879 2.539 40.665", "H 0.487 5.499 53.637", "H 5.272 0.819 52.019", "H 4.815 5.151 53.525", "H 0.978 2.011 52.295", "O 3.849 2.551 43.381", "O 1.325 2.146 43.108", "O 6.036 3.032 44.728", "O 1.849 4.416 38.824", "O 2.557 5.582 46.606", "O 3.882 6.501 48.743", "O 3.007 1.284 50.965", "O 4.755 5.722 51.084", "O 6.176 2.803 42.092", "O 2.504 0.290 47.296", "O 5.855 1.844 39.630", "O 2.329 2.160 45.544", "O 5.380 4.380 48.894", "O 4.597 7.319 42.179", "O 0.367 5.742 51.118", "O 0.260 1.508 40.841", "O 7.404 3.920 40.001", "O 7.552 0.121 43.010", "O 7.289 0.845 45.562", "O 0.726 6.501 44.964", "O 0.561 0.410 50.374", "O 3.892 2.276 37.886", "O 5.930 6.730 44.507", "O 3.322 6.622 44.335", "O 2.057 4.368 44.255", "O 1.745 7.447 52.578", "O 3.289 6.204 40.185", "O 1.200 6.335 48.694", "O 6.322 2.523 47.353", "O 2.573 4.925 52.368", "O 7.542 5.377 37.798", "O 0.031 0.067 37.059", "O 2.003 7.670 41.910", "O 5.282 1.914 49.764", "O 6.485 6.703 49.354", "O 0.110 2.722 37.735", "O 4.013 3.675 40.016", "O 3.507 1.010 40.217", "O 4.687 1.076 45.939", "O 4.097 5.304 37.863", "O 3.887 7.760 36.923", "O 4.933 4.870 43.086", "O 4.521 3.218 51.947", "O 3.714 2.624 47.778"], "doped": ["Si 3.892 1.465 36.474", "Si 3.902 6.199 36.481", "Si 0.072 1.604 36.522", "Si 7.848 6.364 36.501", "Si 5.911 1.763 35.279", "Ge 5.885 6.100 35.200", "Ge 1.973 1.947 35.128", "Si 1.945 5.858 35.182", "Sn 5.927 3.898 33.876", "Si 5.860 0.044 33.668", "Ge 1.997 7.797 33.718", "Si 1.930 3.932 33.781", "Ge 3.840 3.902 32.348", "Si 3.932 0.031 32.306", "Ge 7.844 7.810 32.322", "Si 0.096 3.934 32.314", "Si 3.924 1.956 30.935", "Ge 3.900 5.901 30.944", "Ge 7.851 1.971 30.936", "Si 0.041 5.856 30.932", "Si 5.869 1.945 29.567", "Ge 5.913 5.891 29.560", "Ge 1.987 1.981 29.523", "Si 1.952 5.867 29.534", "Ge 5.913 3.895 28.160", "Si 5.868 0.015 28.177", "Ge 1.991 7.822 28.143", "Si 1.945 3.945 28.145", "Ge 3.910 3.898 26.764", "Si 3.956 0.015 26.767", "Ge 7.822 7.823 26.771", "Si 0.021 3.942 26.762", "Si 3.951 1.937 25.376", "Ge 3.911 5.904 25.375", "Ge 7.827 1.979 25.376", "Si 0.019 5.865 25.375", "Si 5.869 1.939 23.982", "Ge 5.911 5.905 23.980", "Ge 1.987 1.978 23.989", "Si 1.945 5.864 23.990", "Ge 5.910 3.899 22.592", "Si 5.868 0.018 22.592", "Ge 1.987 7.823 22.596", "Si 1.944 3.941 22.599", "Ge 3.903 3.900 21.206", "Si 3.946 0.018 21.203", "Ge 7.830 7.823 21.204", "Si 0.024 3.941 21.205", "Si 3.945 1.940 19.814", "Ge 3.904 5.904 19.814", "Ge 7.830 1.981 19.814", "Si 0.023 5.863 19.815", "Si 5.868 1.940 18.425", "Ge 5.910 5.904 18.424", "Ge 1.986 1.981 18.422", "Si 1.944 5.864 18.424", "Ge 5.910 3.900 17.033", "Si 5.867 0.019 17.035", "Ge 1.986 7.823 17.033", "Si 1.943 3.943 17.033", "Ge 3.903 3.901 15.645", "Si 3.946 0.018 15.642", "Ge 7.827 7.825 15.645", "Si 0.022 3.942 15.642", "Si 3.943 1.942 14.254", "Ge 3.906 5.905 14.253", "Ge 7.829 1.981 14.253", "Si 0.019 5.866 14.254", "Si 5.866 1.943 12.868", "Ge 5.909 5.904 12.859", "Ge 1.985 1.981 12.859", "Si 1.942 5.867 12.868", "Ge 5.916 3.897 11.470", "Si 5.857 0.024 11.478", "Ge 1.993 7.820 11.470", "Si 1.933 3.948 11.478", "Ge 3.898 3.902 10.103", "Si 3.948 0.020 10.071", "Ge 7.822 7.826 10.103", "Si 0.024 3.943 10.071", "Si 3.924 1.962 8.702", "Ge 3.924 5.886 8.702", "Ge 0.000 1.962 8.702", "Si 0.000 5.886 8.702", "Si 5.886 1.962 7.315", "Ge 5.886 5.886 7.315", "Ge 1.962 1.962 7.315", "Si 1.962 5.886 7.315", "H 5.886 0.808 6.380", "H 5.886 3.116 6.380", "H 5.886 4.697 6.352", "H 5.886 7.075 6.352", "H 1.962 3.151 6.352", "H 1.962 0.773 6.352", "H 1.962 7.040 6.380", "H 1.962 4.732 6.380", "Si 3.330 4.931 39.223", "Si 2.543 6.621 47.845", "Si 4.701 6.402 43.517", "Si 1.276 5.886 52.466", "Si 2.400 2.809 44.066", "Si 6.097 1.885 45.870", "Si 5.125 5.832 49.515", "Si 1.563 0.877 51.573", "Si 4.183 4.765 52.261", "Si 7.361 7.455 44.517", "Si 4.290 2.189 39.431", "Si 2.150 5.759 45.042", "Si 3.394 7.531 41.103", "Si 3.293 1.522 46.645", "Si 0.172 6.762 49.861", "Si 5.269 3.321 43.302", "Si 0.849 0.894 42.195", "Si 5.174 2.856 48.452", "Si 0.320 4.091 38.566", "Si 4.535 1.782 51.199", "Si 6.870 2.533 40.645", "H 0.487 5.499 53.637", "H 5.272 0.819 52.019", "H 4.815 5.151 53.525", "H 0.978 2.011 52.295", "O 3.842 2.557 43.371", "O 1.321 2.140 43.098", "O 6.033 3.032 44.712", "O 1.853 4.425 38.863", "O 2.554 5.576 46.603", "O 3.881 6.501 48.741", "O 3.007 1.284 50.965", "O 4.755 5.722 51.084", "O 6.162 2.798 42.071", "O 2.503 0.284 47.285", "O 5.852 1.838 39.601", "O 2.326 2.158 45.536", "O 5.374 4.378 48.891", "O 4.595 7.331 42.183", "O 0.367 5.742 51.118", "O 0.251 1.504 40.831", "O 7.390 3.913 39.975", "O 7.550 0.113 43.001", "O 7.286 0.849 45.550", "O 0.725 6.504 44.963", "O 0.561 0.409 50.374", "O 3.860 2.282 37.881", "O 5.929 6.726 44.504", "O 3.320 6.614 44.331", "O 2.044 4.365 44.249", "O 1.745 7.447 52.578", "O 3.325 6.230 40.161", "O 1.199 6.335 48.691", "O 6.315 2.525 47.343", "O 2.573 4.925 52.368", "O 7.574 5.354 37.756", "O 0.174 0.053 37.089", "O 1.997 7.663 41.893", "O 5.279 1.914 49.762", "O 6.485 6.700 49.353", "O 0.162 2.707 37.728", "O 4.042 3.694 40.001", "O 3.505 1.039 40.234", "O 4.683 1.078 45.926", "O 4.077 5.296 37.830", "O 3.726 7.756 36.960", "O 4.934 4.873 43.070", "O 4.521 3.218 51.947", "O 3.710 2.618 47.773"]}, "run_times": ["r²SCAN relaxation in our DFT code, 32 runs (165 to 330 atoms): 155 to 1,005 s each on 16 vCPUs (AMD EPYC).", "search of the dopant's sites with the learned potential PET-MAD (165 atoms): 946 s on 16 vCPUs (AMD EPYC).", "r²SCAN single point in our DFT code, 25 runs (2 to 165 atoms): 6 to 411 s each on 16 vCPUs (AMD EPYC).", "HSE06 single point in our DFT code, 5 runs (165 atoms): 200 to 243 s each on 32 vCPUs (AMD EPYC).", "HSE06 single point in our DFT code, 7 runs (2 to 165 atoms): 6 to 212 s each on 16 vCPUs (AMD EPYC).", "r²SCAN relaxation in our DFT code, 3 runs (330 atoms): 372 to 1,036 s each on 32 vCPUs (AMD EPYC).", "r²SCAN single point in our DFT code, 4 runs (330 atoms): 165 to 326 s each on 32 vCPUs (AMD EPYC).", "r²SCAN band edges of a bulk crystal in our DFT code, 2 runs (8 atoms): 5 to 12 s each on 16 vCPUs (AMD EPYC).", "HSE06 band edges of a bulk crystal in our DFT code (8 atoms): 25 s on 16 vCPUs (AMD EPYC)."]}